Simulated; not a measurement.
{"material": "R-3c Ga₂O₃(0001) on P6₃/mmc Co(0001)", "what": "A dielectric film's permittivity, and the inverse capacitance of its ideal interface, calculated in r²SCAN+rVV10", "check_against_measurements": "The interface capacitance from this method failed its check against measurements, so it is only an ideal, abrupt interface's and shouldn't be taken for a real device's. On six measured capacitors it did worse than guessing, being about 60 m²/F too low for two of amorphous Al₂O₃, for which sapphire stood in, and from 7 too low to 9 too high for the others. The permittivities were far better than guessing, but also missed the bars that were set beforehand: the static one through a few crystals with soft modes, and the electronic one narrowly.", "cell": {"method": "Both lattices are from r²SCAN+rVV10 in VASP, and the electrode is strained to fit the film. This is the pair's smallest fit, whose faces needn't be those that would grow. The learned potential PET-MAD, with D3's dispersion, relaxed 32 placings and chose the endings and how the two lie. The potential has no spin, so it held the electrode rigid, with stand-ins for any Fe or Co. r²SCAN+rVV10 in our DFT code then relaxed the stack to 0.01 eV/Å, within any symmetry that it nearly had, and with the electrode's last 3 Å held where that potential left it. In DFT the electrode started as a ferromagnet. It wasn't searched for unstable modes, and nothing tests whether the two would react.", "film": {"bulk_lattice_lengths_A": [4.985, 4.985, 13.421], "atoms": 50, "thickness_between_outer_atoms_A": 20.6, "plane_at_the_interface_before_relaxing": "1 Ga"}, "electrode": {"bulk_lattice_lengths_A": [2.466, 2.466, 4.003], "atoms": 24, "thickness_between_outer_atoms_A": 9.9, "plane_at_the_interface_before_relaxing": "4 Co", "strain_in_the_plane": "+1.1% and +1.1%"}, "shortest_distance_across": "2.52 Å, from the electrode's Co to the film's Ga"}, "definitions": "The permittivity is along the film's normal. For a film of thickness t, 1/C per area is t/(ε ε₀) plus this one interface's inverse capacitance, and a capacitor's other interface adds its own. t counts from where the film would begin if all its atoms had the density of its middle, and each Å by which that plane is moved into the film adds 11.29/ε m²/F. A negative value only means that the film acts thinner than t. The added oxide thickness is the same quantity in Å of SiO₂. The electrode's imperfect screening is included. A small part of that, the Fermi level's rise within its bands, was worked out from its levels outside the program. Here t counts from 1.38 Å above the electrode's highest atom. Our DFT code's own output counts t from the input's dielectric_boundary, midway between the two sides, and lacks that small part, so it prints another value.", "with_relaxed_ions": {"method": "r²SCAN+rVV10, on 6×6 k-points with 0.15 eV of Gaussian smearing. A charged sheet over the film draws in 3×10¹² electrons per cm², and the values come from a straight line through the potential's change in the film. The ions relax in its field, at 0 K, with the film free along its normal and in shear but clamped in its plane. Constant forces cancel those that the first relaxation left.", "program": "Our DFT code (PAW, 500 eV)", "known_error": "The permittivity was a median of 4% from measurements at room temperature, on 39 crystals, but four of the five measured above 30 came out 18 to 110% too high. The inverse capacitance failed its check, and in trials on about 40 stacks a thicker film, a tighter relaxation or an electrode's finer k-mesh moved it by up to 0.8 m²/F, but for one that then fell into another structure.", "warnings": ["Some of these results are doubtful; see the notes after them."], "moment_of_the_cell_bohr_magnetons": 43.4, "errors_from_the_lines_bend_and_any_leak_alone": {"permittivity": 0.4, "inverse_capacitance_m2_per_F": 0.2}, "static_permittivity": 17.8, "inverse_interface_capacitance_m2_per_F": -1.7, "added_oxide_thickness_A": -0.6, "notes_on_the_results": {"warnings": ["The gate stack's results may be inaccurate because the permittivity varies by 2.5% near the middle of the film. Use a thicker film of one material."]}}, "with_frozen_ions": {"method": "r²SCAN+rVV10, on 6×6 k-points with 0.15 eV of Gaussian smearing. A charged sheet over the film draws in 3×10¹² electrons per cm², and the values come from a straight line through the potential's change in the film. The ions are frozen.", "program": "Our DFT code (PAW, 500 eV)", "known_error": "The permittivity was 5% too high on average, against 36 measured crystals. This inverse capacitance wasn't compared with measurements. A k-mesh twice as fine moved it by up to 0.3 m²/F on ten electrodes. VASP repeated it within 0.5 on five of the six stacks that had a value in both codes.", "moment_of_the_cell_bohr_magnetons": 43.4, "errors_from_the_lines_bend_and_any_leak_alone": {"permittivity": 0.01, "inverse_capacitance_m2_per_F": 0.1}, "electronic_permittivity": 3.94, "inverse_interface_capacitance_m2_per_F": -1.2, "added_oxide_thickness_A": -0.4}, "bulk_crystal": {"method": "The dielectric response of the film's bulk crystal in r²SCAN+rVV10, along the film's normal, at 0 K and in a fixed cell", "program": "our DFT code", "known_error": "Against measurements, the electronic value was 5% too high on average (41 crystals). The static one was a median of 5% off (43), but up to 60% too high where a mode is soft, and over three times too high in rutile.", "pressure_at_this_lattice_GPa": -1.2, "static_permittivity": 17.9, "electronic_permittivity": 3.95}, "structure": {"about": "As relaxed above. The first 50 atoms are the film's.", "cell_in_the_plane_A": [[4.985, 0.0], [-2.493, 4.318]], "symbols": "Ga O O O Ga Ga O O O Ga Ga O O O Ga Ga O O O Ga Ga O O O Ga Ga O O O Ga Ga O O O Ga Ga O O O Ga Ga O O O Ga Ga O O O Ga Co Co Co Co Co Co Co Co Co Co Co Co Co Co Co Co Co Co Co Co Co Co Co Co", "positions_A": "2.51 4.33 38.63; 1.78 0.07 38.54; 4.06 1.51 38.54; 1.68 2.76 38.54; 0.02 2.89 37.65; 2.51 1.45 37.30; 0.78 4.23 36.30; -1.53 2.88 36.30; 0.79 1.55 36.30; 5.00 0.01 35.43; 0.02 2.89 34.89; 1.74 3.02 34.05; -0.96 4.32 34.05; 4.25 1.33 34.05; 2.51 1.45 33.25; 2.51 4.33 32.62; 3.26 2.76 31.82; 1.00 1.45 31.82; 3.26 0.14 31.82; 0.02 2.89 31.01; 2.51 1.45 30.41; -0.74 1.58 29.59; 1.53 2.89 29.59; -0.74 4.20 29.59; 2.51 4.33 28.78; 0.02 2.89 28.18; 0.77 1.32 27.36; 0.99 4.33 27.36; 3.26 3.02 27.36; 2.51 1.45 26.54; 2.51 4.33 25.95; 1.75 0.14 25.13; 4.02 1.45 25.13; 1.75 2.76 25.13; 0.02 2.89 24.32; 2.51 1.45 23.71; 0.78 4.19 22.91; -1.50 2.89 22.91; 0.77 1.58 22.91; 0.02 0.01 22.10; 0.02 2.89 21.50; 1.75 2.99 20.67; 1.55 0.02 20.67; 4.22 1.33 20.67; 2.51 1.45 19.69; 0.02 0.01 19.35; 3.23 2.82 18.43; 0.96 1.39 18.43; 3.33 0.14 18.43; 0.02 2.89 17.99; 1.26 3.61 6.00; 1.26 2.17 7.98; 1.26 3.61 10.03; 1.26 2.17 11.98; 1.27 3.59 14.03; 1.24 2.08 15.95; 0.02 1.45 6.00; 0.02 0.01 7.98; 0.01 1.45 10.03; 0.02 0.01 11.98; 0.00 1.45 14.03; 0.02 0.01 15.93; -1.23 3.61 6.00; -1.23 2.17 7.98; -1.23 3.61 10.03; -1.23 2.17 11.98; -1.22 3.62 14.03; -1.29 2.23 15.95; 2.51 1.45 6.00; 2.51 0.01 7.98; 2.51 1.45 10.03; 2.51 0.01 11.98; 2.51 1.45 14.03; 2.59 0.04 15.95"}, "run_times": ["structure search with the learned potential PET-MAD and D3 (74 atoms): 159 s on 16 vCPUs (Intel Xeon).", "r²SCAN+rVV10 relaxation of the stack in our DFT code (74 atoms): 280 s on 16 vCPUs (AMD EPYC).", "r²SCAN+rVV10 gating of the stack with frozen ions in our DFT code (74 atoms): 397 s on 16 vCPUs (AMD EPYC).", "r²SCAN+rVV10 gating of the stack with relaxed ions in our DFT code (74 atoms): 705 s on 32 vCPUs (AMD EPYC).", "r²SCAN+rVV10 dielectric response of the bulk crystal in our DFT code (10 atoms): 63 s on 16 vCPUs (AMD EPYC)."]}